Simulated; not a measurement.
{"formula": "Rh4IrCu", "space_group": "C2/m", "property": "electric field gradients and quadrupole couplings", "method": {"name": "r²SCAN", "program": "our DFT code", "known_error": "In our tests on 74 crystals, none a known magnet or with a U, 83 quadrupole couplings lay typically 10% from the measured ones, but small ones can be far off, and in four salts with nearly degenerate d orbitals Fe's Mössbauer splittings were mostly 1.6 to 3 times too large."}, "notes": ["The gradients are for atoms at rest. Vzz is the tensor's principal value of largest size. A coupling is the size of eQVzz/h, for the isotope's tabulated quadrupole moment Q (Stone, IAEA, INDC(NDS)-0833, 2021). A site's number counts its element's sites in the structure's order. The gradients are calculated with harder PAW data than usual, which can change the gradients at elements other than Ir by about a tenth.", "Spin–orbit coupling is left out, which can move the gradients at and beside Ir. In our tests it moved some heavy elements' by next to nothing, and Bi's in Bi₂Se₃ by over half.", "The gradient at Ir is less sure than the known error says. In our repeats of gradients over 0.3 × 10²¹ V/m² that passed our other checks, our DFT code's and VASP's sizes differed by over a quarter at 17 of 48 sites of Ni and 12 of 44 of Ir, against 4% of all others.", "The gradients are those of the magnetic state, whose order, uneven filling of the orbitals or slight distortion can give a site a gradient or an asymmetry that the structure's symmetry forbids. Where it makes a site's atoms differ, the largest is given. An NQR line leaves out the hyperfine field of that order, which would split it."], "caution": "Some of these results are doubtful; see the notes after them.", "structure": {"cell": {"a": 8.861, "b": 2.687, "c": 7.533, "beta": 115.17}, "sites": [["Rh", "4i", 0.3321, 0, 0.6635], ["Rh", "4i", 0.3354, 0, 0.1684], ["Ir", "2a", 0, 0, 0], ["Cu", "2c", 0, 0, 0.5]], "relaxed_in": "r²SCAN", "starting_structure": "a calculated one from the Alexandria database"}, "values": {"sites": {"Rh1": {"Vzz_1e21_V_per_m2": 0.99, "asymmetry": 0.9}, "Rh2": {"Vzz_1e21_V_per_m2": 1.77, "asymmetry": 0.53}, "Cu": {"Vzz_1e21_V_per_m2": 0.3, "asymmetry": 0.94, "isotope": "63Cu", "quadrupole_coupling_size_MHz": 1.61, "highest_NQR_line_MHz": 0.914}}}, "ground_state": {"method": "r²SCAN", "program": "our DFT code", "energy_above_hull_meV_per_atom": 47, "magnetic_order": "ferromagnetic", "kind_of_order_is_decided_in_this_method": false}, "notes_on_the_results": {"notes": ["At Ir, a coarser mesh of k-points changes the gradient by 10%.", "By Löwdin's projections, Ir's d orbitals hold 7.83 electrons, and dxy + dx²−y² − (dxz + dyz)/2 − dz² is −0.03, with z along the axis of Vzz. These counts move charge from anions to cations, so they compare only between sites with like neighbours, and to about 0.03 electron. A positive imbalance makes Vzz more positive, but uneven p orbitals, which aren't counted, often outweigh it.", "At Rh1, Rh2 and Cu, a coarser mesh of k-points may change the gradient by up to a quarter, or by 0.04 × 10²¹ V/m² where it is small.", "Where the asymmetry is near 1, Vzz's sign and axis say little.", "The remaining notes are on the crystal's structure and ground state.", "The magnetic order is undecided, since the lowest states are too close to rank with confidence. DFT often gives a metal weak moments that the real one lacks, so this one's may not be real."]}, "run_times": {"this_property": ["Our DFT code, r²SCAN single point with electric field gradients, 2 runs (6 atoms, spin-polarised, 800 eV cutoff): 5.7 min (2,304 k-points) and 8.0 min (4,500 k-points) on 16 vCPUs (AMD EPYC).", "Our DFT code, r²SCAN single point (6 atoms, 972 k-points, spin-polarised): 83 s on 16 vCPUs (AMD EPYC).", "Together these used 4.0 vCPU-hours."]}}